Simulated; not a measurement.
{"formula": "Cs2SnTeS2", "space_group": "C2/m", "property": "band gap", "method": {"name": "HSE06, without phonons or spin–orbit coupling, but for the values that name the coupling", "program": "dft", "known_error": "In our tests on 150 semiconductors to which it gave 1 to 4 eV, HSE06 missed the measured gap by 0.3 eV on average, and was up to about 1 eV too narrow in ionic ones."}, "notes": ["HSE06's band edges were sought on its k-mesh, at points where the ground state's bands lie at or near their edges, and where its own levels pointed to a narrower gap. So a place that symmetry doesn't fix is usually taken from those bands, and is only rough.", "The change that spin–orbit coupling makes to the gap is from HSE06 made self-consistent with it.", "In our tests on 16 gaps under 4 eV, HSE06 with the coupling was 0.2 eV narrower than measured on average, and it can be 1 eV narrower in an ionic crystal.", "Coordinates of k are in the reciprocal axes of the conventional cell."], "structure": {"cell": {"a": 14.466, "b": 7.48, "c": 10.585, "beta": 125.39}, "sites": [["Cs", "4i", 0.0715, 0, 0.3569], ["Cs", "4i", 0.2701, 0, 0.1439], ["Sn", "4i", 0.3818, 0, 0.813], ["Te", "4i", 0.4013, 0, 0.5763], ["S", "4g", 0, 0.2567, 0], ["S", "4i", 0.2033, 0, 0.7684]], "relaxed_in": "r²SCAN+rVV10", "starting_structure": "a calculated one from the Open Quantum Materials Database"}, "values": {"band_gap_eV": 2.52, "gap_type": "indirect", "valence_top_at": "zone-boundary point k = (1, 0, 0)", "conduction_bottom_at": "Γ", "least_direct_gap_eV": 2.71, "least_direct_gap_at": "near k = (0.66, 0, 0.08)", "band_gap_with_spin_orbit_eV": 2.46, "least_direct_gap_with_spin_orbit_eV": 2.6}, "ground_state": {"method": "r²SCAN+rVV10", "program": "dft", "energy_above_hull_meV_per_atom": 0, "band_gap_eV": 2.01, "band_gap_with_spin_orbit_eV": 1.95, "magnetic_order": "none"}, "run_times": {"this_property": ["HSE06 single point with band energies, 2 runs (12 atoms): 13 s (12 k-points, bands at 2 k-points) and 42 s (3×3×3 k-mesh, bands at 7 k-points) on 16 vCPUs (Intel Xeon).", "HSE06+SOC single point with band energies (12 atoms, 12 k-points, bands at 2 k-points): 81 s on 32 vCPUs (Intel Xeon).", "Together these used 58 vCPU-minutes."]}}